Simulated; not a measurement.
{"formula": "Ta3W", "space_group": "Immm", "property": "surface energy and work function", "of": {"face": "(0 1 1)", "terminations": ["Ta, with W at 1.00 Å beneath it as cut", "Ta, with Ta at 1.07 Å and W at 2.07 Å beneath it as cut"]}, "method": {"name": "r²SCAN on a slab", "program": "dft", "known_error": "In our r²SCAN tests, work functions were 0.2 eV too low on average and up to 0.7 (37 faces of 16 crystals), and five elements' mean surface energies within 21% of measurement; compounds' are untested."}, "notes": ["The surface stress is rough: in our test on one face of a metal, it went from 0.8 to 1.9 N/m with the mesh and the thickness.", "The cut breaks 35.6 Ta–Ta (2.83 to 3.21 Å) and 23.7 Ta–W (2.83 to 3.33 Å) bonds per nm², for the two new faces together.", "The slab's two sides differ, so its energy and stress are their means, and any pair of numbers is in the order of the terminations.", "The slab is bare and stoichiometric. A learned potential (PET-OMat) chose its cut and starting positions, from which r²SCAN relaxed it, with its middle held. A reconstruction may have been missed, and no other thickness was tried.", "The values leave out spin–orbit coupling."], "values": {"mean_surface_energy_J_per_m2": 3.03, "work_function_eV": [3.72, 3.86], "mean_tensile_surface_stress_averaged_over_directions_N_per_m": 2.9, "outer_atoms_move_out_from_slab_middle_A": [{"Ta": -0.13}, {"Ta": -0.23}]}, "structure": {"cell": {"a": 3.258, "b": 4.622, "c": 9.263}, "sites": [["Ta", "2a", 0, 0, 0], ["Ta", "4j", 0.5, 0, 0.2593], ["W", "2c", 0.5, 0.5, 0]], "relaxed_in": "r²SCAN", "starting_structure": "a calculated one from the Alexandria database", "slab": {"atoms": 16, "thickness_A": 16.5, "surface_cell": {"a": 3.26, "b": 5.43, "gamma": 72.5}}}, "ground_state": {"method": "r²SCAN", "program": "dft", "energy_above_hull_meV_per_atom": 0, "magnetic_order": "none"}, "notes_on_the_results": {"notes": ["Another cut of this face gives 3.08 J/m²."]}, "run_times": {"this_property": ["The learned potential PET-OMat, first guess at the structure, which DFT may not use (4 atoms): 6 s on 4 vCPUs (AMD EPYC).", "The learned potential PET-OMat, screening and relaxations of candidate slabs, 4 runs (at most 112 atoms): from 21 s (1 face) to 85 s (13 faces) on 16 vCPUs (AMD EPYC), summing to 2.6 min.", "r²SCAN relaxation in a fixed cell, 5 runs (cell with vacuum): from 19 s (12 atoms, 96 k-points, 4 steps) to 71 s (40 atoms, 35 k-points, 6 steps) on 16 vCPUs (AMD EPYC), summing to 3.9 min.", "r²SCAN single point, 4 runs: from 22 s (4 atoms, 3,168 k-points) to 95 s (12 atoms, 204 k-points, cell with vacuum) on 4 vCPUs (AMD EPYC), summing to 2.9 min.", "r²SCAN single point, 6 runs: from 23 s (8 atoms, 1,632 k-points) to 69 s (32 atoms, 102 k-points, cell with vacuum) on 16 vCPUs (AMD EPYC), summing to 4.9 min.", "Together these used 3.2 vCPU-hours.", "These runs were for 5 cuts of its faces together."]}}